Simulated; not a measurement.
{"title": "Later ligand exchange, on hydroxylated α-Al₂O₃(0001), with 15.3 bridging OH per nm²: first MoF₆ binds at O–H and loses F as HF; then the grafted group loses F as HF to another O–H; and in this step the grafted group loses F as HF to another O–H", "sort": "later ligand exchange", "process": "Steps of this sort occur in a precursor's half-cycle of atomic layer deposition. These molecules and this surface are one of many combinations that were calculated for comparison, and need not be a working process.", "equation": "O–H* + (O)₂MoF₄* → (O)₃MoF₃* + HF", "notation": "A star marks what is bound to the surface. The atoms before a grafted atom count the surface's hydrogens that its ligands have taken, and it may be bonded to more.", "surface": "hydroxylated α-Al₂O₃(0001), with 15.3 bridging OH per nm², carrying the product of O–H* + MoF₆ → O–MoF₅* + HF, and then of O–H* + O–MoF₅* → (O)₂MoF₄* + HF. Its Mo atom is bonded to two O and one OH of the face's own", "molecules": ["MoF₆, molybdenum hexafluoride", "HF, hydrogen fluoride"], "series": [{"series": "on several surfaces: first MoF₆ binds at X–H and loses F as HF; then the grafted group loses F as HF to another X–H; and in this step the grafted group loses F as HF to another X–H", "what_changes": "the surface", "here": "hydroxylated α-Al₂O₃(0001), with 15.3 bridging OH per nm²"}, {"series": "on hydroxylated α-Al₂O₃(0001), with 15.3 bridging OH per nm²: first MF₆ binds at O–H and loses F as HF; then the grafted group loses F as HF to another O–H; and in this step the grafted group loses F as HF to another O–H", "what_changes": "the central atom M", "here": "Mo"}, {"series": "on hydroxylated α-Al₂O₃(0001), with 15.3 bridging OH per nm²: MoF₆ loses one F after another, the first as it arrives from the gas", "what_changes": "the number of ligands already lost", "here": 2}], "method": {"slab": "The slab was cut from the bulk crystal, with 4 Al–O₃–Al layers, of which the lowest is held. Each outer Al was replaced by three H. Its back is bare and relaxed. The cell has r²SCAN+rVV10's own lattice constants. For this record DFT relaxed all but the 35 held atoms of the slab's 157 (Al₄₉MoH₁₉O₈₄F₄), in a periodic cell of 12.58 by 12.58 Å at 120° (1.37 nm²) that is 22.5 Å high.", "dft": "Plane-wave PAW DFT in our DFT code, with a cutoff of 570 eV (around which the plane waves fade out), the Γ point alone, Gaussian smearing of 0.01 eV and a dipole correction. Each gas is one molecule in a box, at the same cutoff. Structures were converged on r²SCAN+rVV10's own forces, to 0.03 eV/Å unless a doubt says otherwise, by our optimiser, in which a learned potential only chooses the next point. Each energy is then a single point with a search for lower electronic states, magnetic ones included. The values in HSE06-D3(BJ), rev-vdW-DF2, RPBE and ωB97M-V are such single points on r²SCAN+rVV10's structures, and not those methods' own minima or saddles. RPBE has no dispersion term, so can put a state that dispersion binds, as it does a large adsorbed molecule, far too high.", "search": "Paths were searched with the potential PET-MAD (PET-MAD-S 1.6, learned from r²SCAN without spin), with D3(BJ) added. From 27 choices of reacting atoms it relaxed 193 poses with the bonds half made, tried to climb from 25 of them to saddles, and drove the bonds from 20 other starts, and found 22 paths, repeats included. The choices were of these sorts: at an OH bonded to two Al and one Mo, with that group's own hydrogen; at an OH bonded to two Al, with that group's own hydrogen; at an OH bonded to two Al and one Mo, with the proton of a neighbour, an OH bonded to two Al; at an OH bonded to two Al, with the proton of a neighbour, an OH bonded to two Al. A second learned potential made 154 further searches for saddles. The path that is given began as the second potential's proposal. 6 of the lowest paths were then tried in DFT. The record gives one that runs downhill from the gas if there is one, and otherwise the lowest, preferring those without side reactions. Each saddle has a negative curvature in DFT, and was followed down on both sides. A lower path, or another reaction altogether, may exist.", "zero_point_terms": "They are harmonic, from the vibrations of 6 atoms at and around the reacting bonds, with all the others held. Each is for r²SCAN+rVV10's own states, and needn't suit a method whose value is between others.", "warnings": "The optimiser's points go through the program's interface for dynamics, which can warn of a trajectory's energy whenever the search jumps to an unrelated structure. A real change of electronic state at a given structure shows against its single point, and is then listed as a doubt."}, "known_errors": ["This sort of step missed our check against measurements. Against 4 measured apparent activation energies, of silanes with silica's OH and of water with Al–CH₃, with zero-point terms added, r²SCAN+rVV10 was off by 0.27 eV on average (31% of their mean size), and too low in 2. On the same structures the error was 0.26 eV (30%) in HSE06-D3(BJ), 0.28 eV (33%) in rev-vdW-DF2, 0.48 eV (56%) in RPBE. Of 5 differences over 0.3 eV between those cases, r²SCAN+rVV10 had the right sign in 3, and was off by 0.45 eV (55%) on average. One reference was measured in supercritical CO₂, and one is our slope through two measured rates. No barrier of a metal precursor, or on a nitride, was checked. As a rough test of energies, one molecule's ligand exchanges in r²SCAN+rVV10 released this share of a whole cycle's measured heat, which includes the film's condensation: 72% for Al₂O₃.", "In 97 random steps of this kind, searched with one potential, a second search with twice the tries found a path more than 0.1 eV lower, or one with no barrier, in 16, where barriers averaged 0.9 eV. Three slower ones hadn't ended, and neither search can find a mechanism that wasn't among its routes.", "On our structures, mostly of non-metals, VASP's single points repeated 133 of r²SCAN+rVV10's barriers to 0.008 eV on average (1% of their mean size), and 159 reaction energies to 0.012 eV (1%). A finer k-mesh moved such values by under 0.01 eV on average (under 1%), and by 0.17 eV at most.", "Energies are electronic ones, extrapolated to no smearing, with no zero-point, thermal or entropy terms and no spin–orbit coupling. They hold for this slab and coverage, and the slab's size wasn't varied for this case."], "doubts": ["Some of these results are doubtful; see the notes after them."], "reacting_bonds": {"site_and_mechanism": "at an OH bonded to two Al and one Mo, with that group's own hydrogen", "bonds_to_form": ["H142–F154"], "bonds_to_break": ["O123–H142"], "bonds_free_to_break_or_stay": ["Mo153–F154"]}, "outcome": "One saddle was found on the path. The path's largest rise is from the surface before the step to the products apart.", "values": [{"quantity": "barrier", "definition": "The energy of the saddle less that of the surface before the step.", "eV": {"r²SCAN+rVV10": 0.8, "HSE06-D3(BJ)": 0.79, "rev-vdW-DF2": 0.67, "RPBE": 0.61, "ωB97M-V": 0.91}, "agreement": "The slab's 4 methods with dispersion span 0.24 eV, or 30% of r²SCAN+rVV10's value.", "zero_point_term_to_add_eV": {"r²SCAN+rVV10": -0.12}}, {"quantity": "reverse barrier", "definition": "The energy of the saddle less that of the path's end.", "eV": {"r²SCAN+rVV10": 0.45, "HSE06-D3(BJ)": 0.54, "rev-vdW-DF2": 0.43, "RPBE": 0.44, "ωB97M-V": 0.55}, "agreement": "The slab's 4 methods with dispersion span 0.12 eV, or 27% of r²SCAN+rVV10's value.", "zero_point_term_to_add_eV": {"r²SCAN+rVV10": -0.06}}, {"quantity": "largest rise", "definition": "Each method's own largest rise from one state to a later one, between the reactants and the products, among the states that it calculated. In r²SCAN+rVV10 it's from the surface before the step to the products apart.", "eV": {"r²SCAN+rVV10": 1.06, "HSE06-D3(BJ)": 0.82, "rev-vdW-DF2": 0.86, "RPBE": 0.61, "ωB97M-V": 0.94}, "agreement": "The slab's 4 methods with dispersion span 0.24 eV, or 23% of r²SCAN+rVV10's value.", "zero_point_term_to_add_eV": {"r²SCAN+rVV10": -0.13}}, {"quantity": "reaction energy", "definition": "The energy of the products apart less that of the surface before the step. It's negative where the step releases energy. The surface after was relaxed from this path's end, and may not be in its lowest form.", "eV": {"r²SCAN+rVV10": 1.06, "HSE06-D3(BJ)": 0.82, "rev-vdW-DF2": 0.86, "RPBE": 0.32, "ωB97M-V": 0.94}, "agreement": "The slab's 4 methods with dispersion agree on the sign, and span 0.24 eV, or 23% of r²SCAN+rVV10's value. RPBE, without dispersion, has the same sign as r²SCAN+rVV10.", "zero_point_term_to_add_eV": {"r²SCAN+rVV10": -0.13}}, {"quantity": "reaction energy to the lowest product found", "definition": "The same equation's energy, to the lowest product of a separate search over sites and conformers, which a learned potential proposed and DFT relaxed. No path to that product was calculated. This case's series take this value. Its route or site, before it relaxed: at an OH bonded to two Al, with the proton of a neighbour, an OH bonded to two Al. In it O117 is bonded to H143, Al106 and Al103; O124 is bonded to Mo153, Al110 and Al103; H143 is bonded to O117; Mo153 is bonded to O124, O116, O128, F157, F156 and F154.", "eV": {"r²SCAN+rVV10": 0.13, "HSE06-D3(BJ)": -0.11, "rev-vdW-DF2": -0.11, "RPBE": -0.56, "ωB97M-V": -0.01}, "agreement": "The slab's 4 methods with dispersion disagree on the sign, and span 0.24 eV, or 185% of r²SCAN+rVV10's value. RPBE, without dispersion, has the opposite sign to r²SCAN+rVV10."}, {"quantity": "reaction energy before anything leaves", "definition": "The energy of the path's end less that of the surface before the step.", "eV": {"r²SCAN+rVV10": 0.35, "HSE06-D3(BJ)": 0.25, "rev-vdW-DF2": 0.24, "RPBE": 0.17, "ωB97M-V": 0.36}, "agreement": "The slab's 4 methods with dispersion agree on the sign, and span 0.12 eV, or 34% of r²SCAN+rVV10's value. RPBE, without dispersion, has the same sign as r²SCAN+rVV10.", "zero_point_term_to_add_eV": {"r²SCAN+rVV10": -0.06}}, {"quantity": "desorption energy of what leaves", "definition": "The energy of the products apart less that of the path's end. It includes the surface's relaxation afterwards, and no barrier to it was searched for.", "eV": {"r²SCAN+rVV10": 0.71, "HSE06-D3(BJ)": 0.57, "rev-vdW-DF2": 0.61, "RPBE": 0.15, "ωB97M-V": 0.58}, "agreement": "The slab's 4 methods with dispersion agree on the sign, and span 0.14 eV, or 20% of r²SCAN+rVV10's value. RPBE, without dispersion, has the same sign as r²SCAN+rVV10.", "zero_point_term_to_add_eV": {"r²SCAN+rVV10": -0.06}}], "rate_constants": {"about": "log₁₀ of rates in s⁻¹ over one saddle at one site, by harmonic transition-state theory. Each takes its method's energies, and r²SCAN+rVV10's quantum vibrations of the atoms that the zero-point terms cover, with those under 50 cm⁻¹ raised to that. The spread is that of the methods with dispersion. It isn't the whole error, since tunnelling, other paths, anharmonic motion and the other atoms' entropy are left out. None is given where a barrier is too low for the theory, or from a molecule that the method binds by under 3kT. They haven't been checked against measurements, and aren't rates of growth or etching.", "tables": [{"of": "From the surface before the step over the saddle. The products lie above this saddle, so the whole step can be far slower.", "rates": [{"celsius": 100, "log10_per_second": {"r²SCAN+rVV10": 3.7, "HSE06-D3(BJ)": 3.8, "rev-vdW-DF2": 5.4, "RPBE": 6.2, "ωB97M-V": 2.1}, "spread_in_decades": 3.3}, {"celsius": 200, "log10_per_second": {"r²SCAN+rVV10": 5.7, "HSE06-D3(BJ)": 5.7, "rev-vdW-DF2": 7.0, "RPBE": 7.6, "ωB97M-V": 4.4}, "spread_in_decades": 2.6}, {"celsius": 300, "log10_per_second": {"r²SCAN+rVV10": 6.9, "HSE06-D3(BJ)": 7.0, "rev-vdW-DF2": 8.1, "RPBE": 8.6, "ωB97M-V": 5.9}, "spread_in_decades": 2.2}, {"celsius": 400, "log10_per_second": {"r²SCAN+rVV10": 7.8, "HSE06-D3(BJ)": 7.9, "rev-vdW-DF2": 8.8, "RPBE": 9.2, "ωB97M-V": 7.0}, "spread_in_decades": 1.8}]}, {"of": "Backwards from the path's end over the saddle. The molecule can desorb instead, so this doesn't rank gases by how readily they react.", "rates": [{"celsius": 100, "log10_per_second": {"r²SCAN+rVV10": 7.0, "HSE06-D3(BJ)": 5.7, "rev-vdW-DF2": 7.3, "RPBE": null, "ωB97M-V": 5.6}, "spread_in_decades": 1.7}, {"celsius": 200, "log10_per_second": {"r²SCAN+rVV10": 8.1, "HSE06-D3(BJ)": 7.1, "rev-vdW-DF2": 8.4, "RPBE": null, "ωB97M-V": 7.0}, "spread_in_decades": 1.4}, {"celsius": 300, "log10_per_second": {"r²SCAN+rVV10": 8.9, "HSE06-D3(BJ)": 8.0, "rev-vdW-DF2": 9.1, "RPBE": null, "ωB97M-V": 7.9}, "spread_in_decades": 1.2}, {"celsius": 400, "log10_per_second": {"r²SCAN+rVV10": 9.4, "HSE06-D3(BJ)": 8.7, "rev-vdW-DF2": 9.6, "RPBE": null, "ωB97M-V": 8.6}, "spread_in_decades": 1.0}]}]}, "states": {"about": "All of these are r²SCAN+rVV10's, unless a key names another method. An atom's number is its place in the cell, and a bonded neighbour is any atom within about 1.3 times the sum of the covalent radii, which at a saddle can be a mere contact. Energies count from the surface before the step, with any arriving gas far away. An imaginary wavenumber is from DFT's curvature along a direction that the optimiser's model gave, so its size is a lower limit. Stiff vibrations are the harmonic ones above 1300 cm⁻¹, of the atoms around the reacting bonds alone. A slab's gap and edges are those of the whole thin slab at its k-points, surface states and underside included, so they aren't the material's own. Where a molecule has no bound empty level, its LUMO is a state of its box. The dipole is the whole cell's, and is positive where its positive end is on top.", "in_order": [{"state": "the surface before the step", "is": "a minimum", "energy_eV": 0.0, "lengths_Å": {"H142–F154": 2.42, "O123–H142": 0.96, "Mo153–F154": 1.94}, "stiff_vibrations_per_cm": [3804], "bonded_neighbours_Å": {"O123": "H142 0.96, Al109 1.84, Al102 1.98, Mo153 2.33", "H142": "O123 0.96", "Mo153": "O116 1.85, O128 1.85, O123 2.33, F155 1.87, F156 1.90, F154 1.94, F157 1.94", "F154": "Mo153 1.94"}, "bader_charges_e": {"O123": -1.41, "H142": 0.62, "Mo153": 3.06, "F154": -0.65}, "gap_eV": {"r²SCAN+rVV10": 2.65, "HSE06-D3(BJ)": 3.67}, "band_edges_from_the_vacuum_eV": {"r²SCAN+rVV10": {"highest_filled": -6.96, "lowest_empty": -4.31}, "HSE06-D3(BJ)": {"highest_filled": -7.73, "lowest_empty": -4.06}}, "dipole_e_Å": -0.21}, {"state": "the path's start", "is": "a minimum", "energy_eV": 0.0, "lengths_Å": {"H142–F154": 2.4, "O123–H142": 0.96, "Mo153–F154": 1.94}}, {"state": "the saddle", "is": "a saddle", "energy_eV": 0.8, "lengths_Å": {"H142–F154": 1.17, "O123–H142": 1.18, "Mo153–F154": 2.62}, "angles_deg": {"O123–H142–F154": 153, "Mo153–F154–H142": 65}, "imaginary_wavenumber_per_cm": 317, "stiff_vibrations_per_cm": [1329, 1536], "bonded_neighbours_Å": {"O123": "H142 1.18, Al109 1.82, Al102 2.00, Mo153 2.22", "H142": "F154 1.17, O123 1.18", "Mo153": "O128 1.81, O116 1.82, O123 2.22, F155 1.86, F156 1.86, F157 1.95", "F154": "H142 1.17"}, "bader_charges_e": {"O123": -1.44, "H142": 0.68, "Mo153": 3.0, "F154": -0.75}, "gap_eV": {"r²SCAN+rVV10": 2.41, "HSE06-D3(BJ)": 3.44}, "dipole_e_Å": -0.29}, {"state": "the path's end", "is": "a minimum", "energy_eV": 0.35, "lengths_Å": {"H142–F154": 1.01, "O123–H142": 1.42, "Mo153–F154": 3.71}, "stiff_vibrations_per_cm": [2333], "bonded_neighbours_Å": {"O123": "Al109 1.82, Al102 1.99, Mo153 2.20", "H142": "F154 1.01", "Mo153": "O116 1.81, O128 1.81, O123 2.20, O124 2.41, F156 1.83, F155 1.88, F157 1.95", "F154": "H142 1.01"}, "bader_charges_e": {"O123": -1.45, "H142": 0.71, "Mo153": 2.99, "F154": -0.79}, "gap_eV": {"r²SCAN+rVV10": 2.52, "HSE06-D3(BJ)": 3.57}, "dipole_e_Å": -0.32}, {"state": "the surface after the step", "is": "a minimum", "bonded_neighbours_Å": {"O123": "Al109 1.81, Al102 1.98, Mo153 2.04", "Mo153": "O116 1.82, O128 1.82, O123 2.04, F156 1.85, F155 1.88, F157 1.95"}, "bader_charges_e": {"O123": -1.4, "Mo153": 2.99}, "gap_eV": {"r²SCAN+rVV10": 2.51, "HSE06-D3(BJ)": 3.55}, "band_edges_from_the_vacuum_eV": {"r²SCAN+rVV10": {"highest_filled": -6.83, "lowest_empty": -4.31}, "HSE06-D3(BJ)": {"highest_filled": -7.61, "lowest_empty": -4.06}}, "dipole_e_Å": -0.11}, {"state": "the leaving gas", "is": "a molecule of HF", "lengths_Å": {"H142–F154": 0.92}, "stiff_vibrations_per_cm": [4092], "bonded_neighbours_Å": {"H142": "F154 0.92", "F154": "H142 0.92"}, "bader_charges_e": {"H142": 0.72, "F154": -0.72}, "homo_lumo_gap_eV": {"r²SCAN+rVV10": 9.74, "HSE06-D3(BJ)": 10.74}}]}, "structures": {"about": "Positions in Å of the reacting groups and the atoms that hold them, with the vacuum along +z. The slab is periodic in its plane, so two bonded atoms may be printed a cell apart. The minima and saddles are r²SCAN+rVV10's.", "the path's start": "Al102 6.29 3.65 11.31; Al109 3.54 3.07 11.64; O116 5.93 5.13 12.55; O123 5.06 2.88 12.65; O124 4.23 7.35 12.59; O128 3.34 4.64 12.57; H142 5.37 2.16 13.21; Mo153 4.67 4.82 13.86; F154 6.09 3.85 14.75; F155 5.50 6.22 14.76; F156 3.77 3.44 14.81; F157 3.23 5.84 14.68", "the saddle": "Al102 6.29 3.63 11.34; Al109 3.56 3.07 11.65; O116 5.96 5.15 12.60; O123 5.02 2.97 12.75; O124 4.24 7.28 12.63; O128 3.25 4.70 12.52; H142 5.64 2.78 13.73; Mo153 4.57 4.90 13.75; F154 6.28 3.13 14.64; F155 5.52 5.94 14.95; F156 3.92 3.63 14.93; F157 3.18 5.97 14.61", "the path's end": "Al102 6.27 3.63 11.37; Al109 3.57 3.09 11.68; O116 6.02 5.21 12.60; O123 5.00 3.08 12.80; O124 4.23 7.22 12.65; O128 3.21 4.71 12.53; H142 5.50 2.28 13.86; Mo153 4.58 5.06 13.67; F154 5.98 1.76 14.58; F155 5.47 6.30 14.76; F156 4.62 3.94 15.12; F157 3.10 5.91 14.64"}, "notes_on_the_results": {"doubts": ["This path's product lies 0.9 eV above the lowest that was found in r²SCAN+rVV10, so the rise to it is this path's alone, and the step's may be far lower."]}, "run_times": ["search for the lowest product with the learned potential PET-MAD and D3(BJ), 3 runs (157 to 161 atoms): 395 to 629 s each on 16 vCPUs (AMD EPYC, Intel Xeon).", "first guesses at the step's saddles with the learned potential PET-MAD and D3(BJ), 3 runs (157 to 161 atoms): 513 to 890 s each on 16 vCPUs (AMD EPYC, Intel Xeon).", "relaxations with a learned potential, and not DFT, 3 runs (155 to 159 atoms): 23 to 44 s each on one shared H100.", "checks of the proposed structures with the learned potential PET-MAD and D3(BJ), 4 runs (157 to 161 atoms): 32 to 194 s each on 8 vCPUs (AMD EPYC).", "r²SCAN+rVV10 relaxation in our DFT code, with the learned potential PET-MAD choosing the steps, 16 runs (154 to 159 atoms): 38 to 132 s each on 16 vCPUs (AMD EPYC, Intel Xeon).", "r²SCAN+rVV10 single point in our DFT code, with a search for lower electronic states, 21 runs (154 to 159 atoms): 60 to 226 s each on 16 vCPUs (AMD EPYC, Intel Xeon).", "r²SCAN+rVV10 relaxation of a molecule in our DFT code, with the learned potential PET-MAD choosing the steps, 2 runs (2 to 7 atoms): 20 to 21 s each on 8 vCPUs (AMD EPYC).", "r²SCAN+rVV10 single point of a molecule in our DFT code, with a search for lower electronic states, 2 runs (2 to 7 atoms): 25 to 27 s each on 8 vCPUs (AMD EPYC, Intel Xeon).", "search for the step's paths with the learned potential PET-MAD and D3(BJ) (157 atoms): 3,772 s on 16 vCPUs (AMD EPYC).", "searches for saddles and their ends with a learned potential, and not DFT, 3 runs (157 atoms): 34 to 361 s each on one shared H100.", "turning groups about their bonds, with no energies: 3 s on 4 vCPUs (AMD EPYC).", "r²SCAN+rVV10 search for saddles and their ends in our DFT code, with the learned potential PET-MAD choosing the steps (157 atoms): 945 s on 16 vCPUs (AMD EPYC).", "rev-vdW-DF2 single point in our DFT code, with a search for lower electronic states, 2 runs (155 to 157 atoms): 45 to 46 s each on 16 vCPUs (AMD EPYC, Intel Xeon).", "RPBE single point in our DFT code, with a search for lower electronic states, 2 runs (155 to 157 atoms): 34 to 41 s each on 16 vCPUs (AMD EPYC, Intel Xeon).", "HSE06-D3(BJ) single point in our DFT code, with a search for lower electronic states, 2 runs (155 to 157 atoms): 13 to 14 s each on one H200.", "ωB97M-V single point in our DFT code, with a search for lower electronic states, 2 runs (155 to 157 atoms): 22 to 23 s each on one H200.", "rev-vdW-DF2 single point of a molecule in our DFT code, with a search for lower electronic states (2 atoms): 16 s on 8 vCPUs (Intel Xeon).", "RPBE single point of a molecule in our DFT code, with a search for lower electronic states (2 atoms): 7 s on 8 vCPUs (AMD EPYC).", "HSE06-D3(BJ) single point of a molecule in our DFT code, with a search for lower electronic states (2 atoms): 18 s on 8 vCPUs (Intel Xeon).", "ωB97M-V single point of a molecule in our DFT code, with a search for lower electronic states (2 atoms): 41 s on 8 vCPUs (AMD EPYC).", "rev-vdW-DF2 single points on 3 structures in our DFT code, with a search for lower electronic states (157 atoms): 184 s on 16 vCPUs (Intel Xeon).", "RPBE single points on 3 structures in our DFT code, with a search for lower electronic states (157 atoms): 80 s on 16 vCPUs (AMD EPYC).", "HSE06-D3(BJ) single points on 3 structures in our DFT code, with a search for lower electronic states (157 atoms): 39 s on one H200.", "ωB97M-V single points on 3 structures in our DFT code, with a search for lower electronic states (157 atoms): 64 s on one H200.", "r²SCAN+rVV10 force constants by finite differences in our DFT code, 4 runs (155 to 157 atoms): 221 to 320 s each on 16 vCPUs (AMD EPYC).", "r²SCAN+rVV10 force constants by finite differences in our DFT code (2 atoms): 33 s on 8 vCPUs (AMD EPYC)."]}